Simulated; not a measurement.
{"formula": "MgGa2Se2S2", "space_group": "R-3m", "property": "point defect", "of": {"defect": "Mg on Ga's site"}, "method": {"name": "r²SCAN+rVV10 supercell at one k-point, searched from several starting structures in PBEsol, corrected for its size, and set against HSE06's band edges", "program": "VASP 6.6.1, with our DFT code for the band edges and the permittivity, and pydefect 0.10.1 for the correction", "known_error": "This sort of defect wasn't checked systematically, but donors' levels deeper than 0.1 eV were 0.4 eV from measured ones on average, and anion vacancies' 0.6 eV, and localised holes were up to 0.8 eV too deep; formation energies were 0.5 eV off for Schottky and Frenkel pairs, nearly all in halides, and a like calculation of neutral oxygen vacancies was 0.8 eV off."}, "notes": ["Charges from +1 to −1 were calculated, in a supercell of 49 atoms whose images lie 10.1 Å apart. There, at one mean-value k-point, away from Γ, VASP relaxed ten defect structures with PBEsol, and then, with r²SCAN+rVV10, the best at each charge that the defect held. A relaxation stops, often at its first step in the second functional, once it is predicted to gain under 4 meV more in the first or 8 meV in the second, and that gain is counted. One that runs out of steps may have up to 50 meV left. The size correction (after Kumagai and Oba) uses a static permittivity of 6.6 to 10.4 by axis.", "The remaining notes are on the crystal's structure and ground state.", "The gap in r²SCAN+rVV10 is typically 20 to 30% too narrow, by our tests."], "caution": "Some of these results are doubtful; see the notes after them.", "values": {"host_band_gap_eV": 2.38, "stable_charges": [1, 0, -1], "transition_levels": [{"charges": "+1/0", "above_valence_band_eV": 0.53, "below_conduction_band_eV": 1.85}, {"charges": "0/-1", "above_valence_band_eV": 0.62, "below_conduction_band_eV": 1.76}], "formation_energy_with_fermi_level_at_valence_band_top_eV": {"+1": 0.6, "0": 1.13, "-1": 1.76}, "formation_energy_with_fermi_level_in_mid_gap_eV": 0.57, "growth_for_these_energies": {"favours_the_defect": "most", "chemical_potentials_from_elements_at_0_K_eV": {"Mg": -2.98, "Ga": -1.71}, "in_equilibrium_with": ["solid MgS from the Materials Project", "solid MgSe₂ from the Materials Project"]}, "opposite_growth": {"chemical_potentials_from_elements_at_0_K_eV": {"Mg": -2.64, "Ga": -0.59}, "in_equilibrium_with": ["solid Ga₂Se₃ from the Materials Project", "solid Ga₂S₃ from the Materials Project", "solid GaSe from the Materials Project"], "adds_to_formation_energy_eV": 0.79}, "unpaired_electrons": {"+1": 0, "0": 1, "-1": 0}}, "structure": {"cell": {"a": 3.806, "c": 37.604}, "sites": [["Mg", "3a", 0, 0, 0], ["Ga", "6c", 0, 0, 0.2401], ["Se", "6c", 0, 0, 0.1227], ["S", "6c", 0, 0, 0.2982]], "relaxed_in": "r²SCAN+rVV10", "starting_structure": "a calculated one, made by putting other elements into a structure from the Materials Project or the Crystallography Open Database and relaxing it with the learned potential PET-OMat"}, "ground_state": {"method": "r²SCAN+rVV10", "program": "our DFT code", "energy_above_hull_meV_per_atom": 0, "magnetic_order": "none"}, "notes_on_the_results": {"notes": ["Aligned by the mean electrostatic potential, HSE06's valence-band top lies 0.36 eV below r²SCAN+rVV10's, and its conduction-band bottom 0.21 eV above r²SCAN+rVV10's, whose gap is 1.81 eV with the supercell's settings. Unless it is said below, a deep level stays put while those edges move, so its depth changes by that edge's shift.", "At the level (0/−1) the hole is localised on a single S (one with 4 Mg neighbours), though it is at the point of spreading. Its energy is taken from the orbital that it empties, in the distorted cell with that orbital filled, since r²SCAN would spread it out, and moves with the valence-band top from r²SCAN to HSE06. In our tests holes that spread this far over their neighbours came out 0.2 to 0.3 eV too deep in a cell of the usual size.", "At a charge of −1, it has 1 S at 2.30 Å and 3 Se at 2.58 Å, where Ga had 1 S at 2.18 Å and 3 Se at 2.46 Å. At a charge of +1, it has 1 S at 2.45 Å and 3 Se at 2.54 Å, where Ga had 1 S at 2.18 Å and 3 Se at 2.46 Å, and lies 0.4 Å off the site, and 2 S atoms have moved 0.8 to 1.0 Å off their sites, and two S have formed a bond of 2.12 Å. At a charge of 0 the defect has the localised hole. 50% of its orbital is on one S, with 19% in all on two more S nearby. The first S's 4 bonds to Mg, of 2.30 to 2.49 Å, lengthen by between 0.05 and 0.16 Å.", "The following capture's numbers are only for information, and aren't settled, since the carrier is loosely trapped, and in GaN such a one's emission came out 0.8 eV too low. At a charge of 0 the defect can capture an electron from the conduction-band bottom, which frees 1.76 eV. The atoms then move, by 2.1 amu^½ Å in mass-weighted distance, and give 0.46 eV to phonons, so the emission peaks at 1.30 eV. Of that relaxation, 0.17 eV is the correction for the cell's size, mostly for the ions' polarisation beyond it. The motion and its forces are only those within the cell. By the forces that set off that motion, the phonons' mean energy is 34 meV, and so the Huang–Rhys factor is 14. That makes the band 0.29 eV wide at half its height in the cold, and 0.39 eV at 300 K. The two states' parabolas cross 0.91 eV up, which is the classical barrier to capture without light. Any error in HSE06's gap passes into these energies.", "With the Fermi level less than 0.62 eV below the conduction-band bottom its energy is below zero, so it would form until it had pushed the Fermi level back.", "The charge 0 is stable by only 0.04 eV, which is within this method's error, so it may not be stable at all. This Mg has no valence electron left to give once the defect's charge is −1, so at +1 the further holes are on the host's atoms. Only the nearest neighbours are listed, so longer bonds may be left out."]}, "run_times": {"this_property": ["Our DFT code, r²SCAN single point, 2 runs (7 atoms): 6 s (100 k-points) and 8 s (256 k-points) on 4 vCPUs (AMD EPYC).", "Our DFT code, r²SCAN single point with band energies, 2 runs (7 atoms, 100 k-points): 6 s (bands at 3 k-points) and 10 s (bands at 59 k-points) on 4 vCPUs (AMD EPYC).", "Our DFT code, HSE06 single point with band energies (7 atoms, 100 k-points, bands at 2 k-points): 6.7 min on 16 vCPUs (AMD EPYC).", "Our DFT code, r²SCAN single point with band energies (7 atoms, 128 k-points, bands at 4 k-points): 10 s on 4 vCPUs (Intel Xeon).", "Our DFT code, r²SCAN DFPT Γ-point phonons, permittivity and Born charges with their ground state (7 atoms, 98 k-points, further k-points of its own for the field's response): 14 s on 16 vCPUs (AMD EPYC).", "pydefect, finite-size charge corrections, 12 runs: 2 to 3 s each on 4 vCPUs (AMD EPYC), summing to 25 s.", "Its runs, timed or not, include those on the perfect crystal, and any on an element, but not those behind its hull of competing phases."]}}